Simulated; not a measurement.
{"formula": "RbAgRu2O8", "space_group": "C2/m", "property": "magnetic ground state among collinear orders", "method": {"name": "r²SCAN", "program": "dft", "known_error": "On oxides and halides that come out as metals without a U in our tests, it told rightly whether a magnet has a net moment or is an antiferromagnet in 25 of 44, and gave moments to 32 of 38 that have no magnetic order. Its competing phases and elements may have used any of our builds. Put on one zero, their energies agreed within 0.13 meV per atom in nine of ten, but about one magnetic run in fifty ended in another state."}, "notes": ["The moments are spins alone, and a site's is that within a sphere whose radius is about 0.4 of its atom's shortest bond. That holds only a third to three quarters of a 4d or 5d ion's spin.", "A label such as O1 counts that element's sites, in the structure's order.", "The polarisation is averaged over about 0.1 eV.", "Without a U, r²SCAN can turn an insulating oxide or halide with moments into a metal.", "r²SCAN can give a metal moments that are too large, or that the real one lacks, and can choose the wrong order."], "caution": "Some of these results are doubtful; see the notes after them.", "structure": {"cell": {"a": 8.357, "b": 6.184, "c": 8.142, "beta": 100}, "sites": [["Rb", "2a", 0, 0, 0], ["Ag", "2c", 0, 0, 0.5], ["Ru", "4i", 0.4089, 0, 0.7162], ["O", "4i", 0.2649, 0, 0.5335], ["O", "4i", 0.3219, 0, 0.8934], ["O", "8j", 0.0208, 0.2644, 0.7111]], "relaxed_in": "r²SCAN", "starting_structure": "a calculated one from the Alexandria database"}, "values": {"magnetic_order": "ferromagnetic", "kind_of_order_is_decided_in_this_method": false, "net_moment_μB_per_formula_unit": 2.0, "magnetisation_T": 0.11, "site_moments_μB": {"Ag": -0.07, "Ru": 0.41, "O1": 0.08, "O2": 0.14, "O3": 0.06}, "spin_polarisation_at_fermi_level_percent": 100, "whole_band_gap_of_the_insulating_spin_eV": 1.24, "list_of_orders": [{"order": "parallel spins", "energy_meV_per_magnetic_atom": 0}, {"order": "spins opposed in none of the Ru–Ru pairs at 4.07 Å, all at 4.61 Å and none at 5.08 Å", "energy_meV_per_magnetic_atom": 0.9}, {"order": "spins opposed in all of the Ru–Ru pairs at 4.07 Å, all at 4.61 Å and half at 5.08 Å", "energy_meV_per_magnetic_atom": 27}, {"order": "spins opposed in all of the Ru–Ru pairs at 4.07 Å, none at 4.61 Å and none at 5.08 Å", "energy_meV_per_magnetic_atom": 33}]}, "ground_state": {"method": "r²SCAN", "program": "dft", "energy_above_hull_meV_per_atom": 25}, "notes_on_the_results": {"notes": ["By their coarse meshes of k-points, the list's energies can be several meV off.", "The magnetic order is undecided, since the lowest states are too close to rank with confidence. One of them has opposed spins and no net moment, and the values are for another.", "This is the lowest state found from 18 collinear starts. The list's distances and energies, per Ru, are from rougher runs with fewer k-points, on the structure relaxed from parallel spins. With the full k-points, and relaxed only where that promised a gain, the best other state lies 0.5 meV per Ru higher. The list leaves out further states, from +36 up.", "It is a half-metal, with its gap in the minority spin.", "The ground state leaves out spin–orbit coupling, which is strong on Ru, and can change or remove the moments, and with them the order and any gap."]}}